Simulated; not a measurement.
{"formula": "Cu2AlBSe4", "space_group": "I-4", "property": "point defect", "of": {"defect": "Si on Al's site"}, "method": {"name": "r²SCAN supercell at one k-point, searched from several starting structures in PBEsol, corrected for its size, and set against HSE06's band edges", "program": "VASP 6.6.1, with our DFT code for the band edges and the permittivity, and pydefect 0.10.1 for the correction"}, "notes": ["The remaining notes are on the crystal's structure and ground state.", "r²SCAN puts Cu's and Ag's filled d levels too high, so such a compound's gap is typically 0.6 to 1.1 eV too narrow, and can close."], "caution": "Some of these results are doubtful; see the notes after them.", "structure": {"cell": {"a": 5.424, "c": 10.442}, "sites": [["Cu", "2a", 0, 0, 0], ["Cu", "2c", 0, 0.5, 0.25], ["Al", "2b", 0, 0, 0.5], ["B", "2d", 0, 0.5, 0.75], ["Se", "8g", 0.222, 0.2754, 0.8645]], "relaxed_in": "r²SCAN", "starting_structure": "a calculated one from the Open Quantum Materials Database"}, "values": {"host_band_gap_eV": 2.64, "stable_charges": [1, -1, -3], "transition_levels": [{"charges": "+1/-1", "above_valence_band_eV": 1.64, "below_conduction_band_eV": 1.0}, {"charges": "-1/-3", "above_valence_band_eV": 2.56, "below_conduction_band_eV": 0.08}], "formation_energy_with_fermi_level_at_valence_band_top_eV": {"+1": 0.19, "0": 1.99, "-1": 3.47, "-2": 6.28, "-3": 8.59}, "formation_energy_with_fermi_level_in_mid_gap_eV": 1.51, "growth_for_these_energies": {"favours_the_defect": "most", "chemical_potentials_from_elements_at_0_K_eV": {"Si": -1.46, "Al": -2.47}, "in_equilibrium_with": ["the phases into which the crystal would decompose, in its place", "solid BSe from our own calculations", "solid CuAlSe₂ from the Materials Project", "solid Cu₃BSe₄ from Alexandria", "solid Cu₃SiSe₄ from OQMD"]}, "capture_of_a_carrier": {"charge_before": -1, "captures": "hole", "zero_phonon_line_eV": 1.48, "relaxation_energy_eV": 0.35, "mean_phonon_energy_meV": null, "huang_rhys_factor": null, "classical_barrier_to_nonradiative_capture_eV": null, "emission_peak_if_radiative_eV": 1.13, "emission_width_at_300_K_eV": 0.33}}, "ground_state": {"method": "r²SCAN", "program": "our DFT code", "energy_above_hull_meV_per_atom": 35, "magnetic_order": "none"}, "notes_on_the_results": {"notes": ["Charges from +1 to −3 were calculated, in a supercell of 48 atoms whose images lie 10.0 Å apart. There, at one mean-value k-point, away from Γ, VASP relaxed 20 defect structures with PBEsol, and then, with r²SCAN, the best at each charge that the defect held. A relaxation stops, often at its first step in the second functional, once it is predicted to gain under 4 meV more in the first or 8 meV in the second, and that gain is counted. One that runs out of steps may have up to 50 meV left. The size correction (after Kumagai and Oba) uses a static permittivity of 9.5.", "Aligned by the mean electrostatic potential, HSE06's valence-band top lies 0.63 eV below r²SCAN's, and its conduction-band bottom 0.16 eV above r²SCAN's, whose gap is 1.84 eV with the supercell's settings. Unless it is said below, a deep level stays put while those edges move, so its depth changes by that edge's shift.", "The level (+1/−1) takes more than one electron at once (negative U), and there the charge 0 lies 0.16 eV higher. The level (−1/−3) takes more than one electron at once (negative U), and there the charge −2 lies 0.26 eV higher.", "At a charge of +1, it has 4 Se at 2.34 Å, where Al had 4 Se at 2.40 Å. At a charge of −1, it has 2 Cu at 2.40 to 2.53 Å and 3 Se at 2.45 Å, where Al had 4 Se at 2.40 Å (of which 1 Se is now 3.74 Å away), and lies 1.5 Å off the site. At a charge of −3, it has 3 Cu at 2.29 to 2.44 Å and 2 Se at 2.46 to 2.78 Å, where Al had 4 Se at 2.40 Å (of which 2 Se are now 2.97 to 3.06 Å away), and lies 0.9 Å off the site, and one Se atom has moved 1.2 Å away from the defect's site.", "These energies put the crystal 35 meV per atom above its competing phases of other formulas, so it is taken as level with them, which narrows the chemical potentials' range or fixes them.", "At a charge of −1 the defect can capture a hole from the valence-band top, which frees 1.48 eV. The atoms then rearrange, by 11.1 amu^½ Å in mass-weighted distance, and give 0.35 eV to phonons, so the emission peaks at 1.13 eV. Of that relaxation, 0.04 eV is the correction for the cell's size, mostly for the ions' polarisation beyond it. The motion and its forces are only those within the cell. An atom moves by 1.5 Å or more, so that distance is too long if a like site lies nearer. By the forces that set off that motion, the phonons' mean energy is 24 meV, and so the Huang–Rhys factor is 15. That makes the band 0.21 eV wide at half its height in the cold, and 0.33 eV at 300 K. The two states' parabolas cross 0.92 eV up, which is the classical barrier to capture without light. Any error in HSE06's gap passes into these energies. This capture is at the level (0/−1), 1.48 eV above the valence-band top and 1.16 eV below the conduction-band bottom. That isn't among the levels above, since the state at a charge of 0 misses being stable by 0.16 eV where it comes nearest. In that state, with one unpaired electron and 63% of the atoms' spin on one Si and two Se, it has 4 Se at 2.43 to 2.47 Å, where Al had 4 Se at 2.40 Å. One pair of parabolas doesn't describe so long a move, so the phonons' energy, the Huang–Rhys factor and the barrier can't be trusted. In our tests in GaN, this method's emission peaks were 0.15 to 0.9 eV too low.", "That near the conduction-band bottom, and at so high a charge, (−1/−3) may not lie in the gap at all, given the error of the correction for the cell's size.", "The level (−1/−3) lies inside r²SCAN's own conduction band, and would leave the gap if it moved with that edge to HSE06's. Only the nearest neighbours are listed, so longer bonds may be left out. HSE06 often makes so wide a gap too narrow, by a few tenths of an eV or, in the widest, by over 2 eV, so levels may lie further from one edge or both than is given, and one just inside the true gap may be missed. The edges' error also passes into the formation energies of charged states, and of those with a shallow or localised carrier."], "on_the_method": {"known_error": "Twenty donors' levels were 0.15 eV from measured ones on average, but the seven deeper than 0.1 eV were 0.4 off and the worst 1.4; formation energies were 0.5 eV off for Schottky and Frenkel pairs, nearly all in halides, and a like calculation of neutral oxygen vacancies was 0.8 eV off."}}, "run_times": {"this_property": ["Our DFT code, r²SCAN single point (8 atoms, 75 k-points): 7 s on 4 vCPUs (AMD EPYC).", "Our DFT code, HSE06 single point with band energies (8 atoms, 75 k-points, bands at 3 k-points): 53 s on 16 vCPUs (AMD EPYC).", "Our DFT code, r²SCAN single point with band energies (8 atoms, 128 k-points, bands at 4 k-points): 8 s on 4 vCPUs (AMD EPYC).", "Our DFT code, r²SCAN DFPT Γ-point phonons, permittivity and Born charges with their ground state (8 atoms, 5×5×5 k-mesh, further k-points of its own for the field's response): 35 s on 16 vCPUs (AMD EPYC).", "pydefect, finite-size charge corrections, 22 runs: 2 to 3 s each on 4 vCPUs (AMD EPYC), summing to 45 s.", "Its runs, timed or not, include those on the perfect crystal, and any on an element, but not those behind its hull of competing phases."]}}